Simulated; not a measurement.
{"material": "amorphous SiO₂/largely crystalline HfO₂ with an oxide layer of 75% Yb and 25% Be", "family": "dipole layers between amorphous silica and largely crystalline hafnia", "design": {"dopant": "Be", "codopant": "Yb", "share": 75}, "added_cations_1e14_per_cm2": {"Be": 1.81, "Yb": 5.44}, "method": "Learned potentials made this structure. NEP89 quenched the two films, and PET-MAD relaxed them, and then, with every mass set to 25 u, melted the middle of the stack at 5000 K, held it at 3200 K for 4.5 ps, cooled it to 1400 K in 9 ps and then to 100 K, and relaxed it. r²SCAN in VASP at 420 eV (PAW, Γ point, dipole correction) then relaxed it for up to 12 steps, towards 0.12 eV/Å. Atoms tagged 0 stayed where the potentials put them, and those tagged 2 moved as one body. A threshold shift is the vacuum step of a blank, which is the same stack with a layer of HfO₂, less this stack's. The learned potential is poor for open 4f shells, so it melted Lu in place of Yb, and only the DFT relaxation tells the two apart. There Yb is trivalent, with its 4f electrons held in the core, so their levels are left out of the gap. Our DFT code has no PAW file of Eu, Gd or Yb with 4f in the core, so VASP calculated these cells. The undoped ones are our DFT code's.", "check_against_measurements": "This method missed its check: for six elements, differences between mean shifts were 0.32 V off, where 0.25 was allowed and predicting no change gives 0.44. That supports a large change's direction, and not its size. The other quantities are unchecked. No measured shift was compared for Be. No measured shift was compared for Yb.", "limits": "There is no silicon channel, gate metal or fixed charge, and the layer was put at the interface by hand. The potentials have no explicit long-range electrostatics. PET-MAD's energies favour large dipoles more than r²SCAN's do, so it probably exaggerates differences between layers. The slab's free faces can set its gap. The melt's height is fixed by an assumed volume for each oxide, which the added thickness mostly repeats.", "note": "This is one small glass. Its step scatters from glass to glass by 0.6 to 1.2 V, depending on the layer, so only the mean of many is a prediction. A state's shares are of its weight inside VASP's PAW spheres, and another division would give other shares.", "zero_of_the_shifts": "The blank only adds HfO₂ to HfO₂, which should shift nothing, yet its vacuum step lies 0.26 ± 0.05 V from that of the stack with no layer, for an unknown cause. So the zero of these shifts is unsure by about that much, and those from the blank were mostly more negative than the measured ones.", "threshold_shift_of_all_cells_V": {"mean": -0.31, "standard_error": 0.082, "cells": 125, "mean_from_the_stack_with_no_layer": -0.051}, "r2SCAN": {"vacuum_step_hafnia_less_silica_eV": -2.187, "slab_gap_eV": 3.892, "highest_filled_state_shares": {"Si": 0.01, "O": 0.95, "Hf": 0.0, "Yb": 0.04, "Be": 0.0}, "lowest_empty_state_shares": {"Si": 0.0, "O": 0.14, "Hf": 0.86, "Yb": 0.0, "Be": 0.0}, "threshold_shift_V": 0.166, "largest_force_left_eV_per_angstrom": 0.083, "dopants": {"Be": {"effective_coordination_number": 2.87, "oxygen_bond_angstrom": 1.546, "share_of_its_oxygens_on_Si": 0.83, "share_of_its_oxygens_on_Hf": 0.17}, "Yb": {"effective_coordination_number": 5.33, "oxygen_bond_angstrom": 2.2, "share_of_its_oxygens_on_Si": 0.44, "share_of_its_oxygens_on_Hf": 0.59}}, "Si_O_Si_bridges": 40, "oxygens_on_one_Si": 16, "O_O_bonds": 0}, "structure_from_the_learned_potentials": {"cell_angstrom": [10.5, 10.5, 29.0], "elements": "Si O O Si O O Si O O O O O O O O O O O Si Si O Si O O O O Si Si O O Si O O Si Si O Si O Si Si O O O O Si Si O O O O O O O Si Si O O O Si Si Si O O Si O O O Si O O O Si O Hf Hf O Hf O O O Hf O O Hf O O O O O O Hf Hf Hf O O O O Hf O Hf Hf O O Hf Hf O O Hf O Hf Hf O Hf O Hf O Hf O O O O O Hf O O Hf O O O Hf O O O O O O O O O O O Hf O Hf Yb O O O O O Be Yb Yb O Yb Be O O O O Yb O Yb", "tags": "1101100101110010011011110110010001000101000001111001001000110110100010101112221221122122211212112222111212211222211211112211221211212112212211121111111111111111111", "positions_angstrom": [[5.146, 9.13, 11.122], [3.539, 6.643, 9.919], [6.627, 9.704, 5.545], [9.192, 0.538, 10.745], [2.424, 9.041, 17.636], [6.718, 4.893, 7.739], [4.509, 2.993, 8.452], [5.873, 2.984, 9.376], [7.6, 8.615, 7.836], [5.318, 3.641, 16.056], [5.64, 4.665, 13.148], [8.023, 10.398, 9.793], [5.556, 5.339, 5.401], [1.045, 4.351, 6.062], [4.278, 9.97, 10.038], [8.348, 3.036, 8.402], [1.243, 9.675, 5.676], [7.752, 4.98, 10.066], [8.989, 5.074, 11.137], [0.204, 8.68, 6.452], [3.951, 8.243, 11.774], [5.738, 0.296, 13.747], [2.715, 2.441, 13.574], [1.494, 8.123, 10.247], [4.457, 6.346, 7.521], [8.663, 0.697, 12.23], [2.718, 7.416, 11.078], [7.862, 9.688, 6.622], [9.864, 2.401, 6.365], [10.285, 4.459, 10.358], [4.021, 10.445, 8.561], [7.293, 3.114, 5.954], [2.915, 6.08, 5.428], [0.399, 3.002, 9.966], [3.371, 5.82, 8.584], [4.822, 3.277, 6.872], [7.117, 3.914, 8.982], [0.024, 10.137, 10.49], [1.555, 5.878, 6.318], [7.093, 5.25, 13.371], [3.652, 4.265, 9.001], [3.831, 10.454, 5.441], [1.917, 5.953, 7.899], [3.85, 1.557, 8.651], [6.113, 4.17, 6.4], [1.328, 2.942, 12.817], [6.407, 8.426, 10.331], [1.102, 3.971, 15.983], [2.572, 5.784, 17.27], [1.891, 1.73, 6.294], [5.171, 9.845, 7.58], [1.463, 2.66, 11.184], [8.015, 0.734, 7.11], [0.844, 2.901, 6.798], [1.156, 5.518, 16.464], [9.223, 9.119, 5.944], [2.683, 10.059, 7.726], [0.941, 3.118, 8.412], [0.135, 8.751, 9.668], [7.746, 8.825, 9.464], [2.395, 0.167, 6.239], [2.045, 6.532, 12.185], [8.204, 4.258, 12.373], [8.362, 2.306, 6.931], [0.188, 2.108, 13.657], [4.749, 7.971, 5.522], [0.517, 7.113, 6.06], [4.431, 6.442, 5.907], [9.144, 8.033, 9.871], [0.293, 8.938, 8.059], [9.678, 1.985, 10.197], [5.069, 9.499, 5.981], [10.272, 0.228, 19.855], [1.274, 2.163, 19.397], [8.972, 0.594, 18.309], [3.704, 9.061, 21.779], [4.821, 7.313, 22.068], [6.186, 0.31, 23.54], [6.628, 9.892, 14.735], [3.702, 5.566, 21.78], [4.819, 0.312, 22.065], [4.949, 9.041, 17.941], [9.623, 0.138, 16.304], [7.485, 9.055, 23.169], [3.704, 2.064, 21.778], [10.28, 7.214, 19.932], [8.954, 5.559, 21.78], [6.23, 2.056, 21.582], [8.629, 0.306, 23.591], [7.466, 6.774, 13.163], [9.016, 7.016, 18.13], [2.236, 9.06, 23.173], [1.144, 5.425, 19.543], [3.38, 3.814, 23.592], [10.488, 1.977, 17.878], [7.68, 9.528, 17.705], [8.629, 3.804, 23.59], [4.818, 3.814, 22.066], [8.634, 7.308, 23.597], [7.481, 2.055, 23.166], [3.763, 7.367, 18.227], [1.68, 0.532, 15.302], [8.884, 2.534, 15.551], [2.233, 2.062, 23.168], [0.306, 2.083, 15.824], [0.937, 3.812, 23.542], [8.955, 9.055, 21.779], [1.09, 8.977, 19.427], [5.013, 5.788, 17.949], [10.073, 7.307, 22.071], [10.069, 3.807, 22.066], [0.984, 9.051, 21.588], [7.484, 5.556, 23.169], [10.321, 8.695, 17.861], [6.422, 9.136, 19.398], [3.385, 7.314, 23.599], [6.3, 1.902, 19.48], [7.547, 7.432, 19.468], [7.82, 5.232, 18.189], [5.444, 3.81, 19.757], [6.232, 9.054, 21.584], [6.192, 7.308, 23.542], [3.678, 0.27, 18.234], [7.786, 2.252, 18.188], [6.187, 3.81, 23.54], [2.233, 5.562, 23.172], [2.582, 1.936, 17.733], [0.98, 2.056, 21.584], [8.378, 7.31, 16.247], [8.173, 9.258, 15.715], [6.231, 5.557, 21.584], [4.282, 0.649, 14.397], [0.982, 5.556, 21.586], [10.46, 3.812, 19.985], [2.276, 0.245, 19.655], [3.379, 0.313, 23.59], [8.953, 2.055, 21.776], [2.461, 3.911, 19.416], [0.942, 7.307, 23.547], [0.938, 0.312, 23.541], [4.981, 0.237, 19.93], [6.318, 5.709, 19.442], [5.072, 1.752, 17.94], [10.069, 0.306, 22.066], [7.437, 3.794, 16.568], [2.32, 7.255, 19.593], [0.897, 4.453, 13.051], [0.78, 6.726, 15.467], [0.077, 5.66, 17.758], [9.706, 8.748, 14.502], [0.831, 5.687, 12.185], [9.374, 6.694, 14.158], [0.809, 9.132, 15.922], [6.398, 1.804, 13.665], [4.767, 3.103, 14.133], [2.807, 1.03, 14.371], [7.866, 4.858, 14.774], [7.547, 0.293, 19.834], [5.658, 10.121, 12.285], [5.032, 7.378, 19.927], [3.976, 3.716, 17.775], [9.811, 6.222, 11.984], [8.519, 2.363, 13.424]]}, "structure_after_r2SCAN": {"cell_angstrom": [10.5, 10.5, 29.0], "elements": "Si O O Si O O Si O O O O O O O O O O O Si Si O Si O O O O Si Si O O Si O O Si Si O Si O Si Si O O O O Si Si O O O O O O O Si Si O O O Si Si Si O O Si O O O Si O O O Si O Hf Hf O Hf O O O Hf O O Hf O O O O O O Hf Hf Hf O O O O Hf O Hf Hf O O Hf Hf O O Hf O Hf Hf O Hf O Hf O Hf O O O O O Hf O O Hf O O O Hf O O O O O O O O O O O Hf O Hf Yb O O O O O Be Yb Yb O Yb Be O O O O Yb O Yb", "tags": "1101100101110010011011110110010001000101000001111001001000110110100010101112221221122122211212112222111212211222211211112211221211212112212211121111111111111111111", "positions_angstrom": [[5.092, 8.985, 11.074], [3.568, 6.616, 9.928], [6.627, 9.704, 5.545], [9.181, 0.377, 10.712], [2.306, 8.456, 17.515], [6.718, 4.893, 7.739], [4.509, 2.993, 8.452], [5.872, 2.983, 9.377], [7.6, 8.615, 7.836], [5.154, 3.134, 15.984], [5.54, 4.257, 13.019], [7.978, 10.24, 9.821], [5.556, 5.339, 5.401], [1.045, 4.351, 6.062], [4.27, 9.914, 10.027], [8.348, 3.036, 8.402], [1.243, 9.675, 5.676], [7.73, 4.98, 10.068], [8.966, 4.922, 11.123], [0.204, 8.68, 6.452], [3.844, 8.193, 11.775], [5.699, -0.054, 13.763], [2.596, 2.074, 13.55], [1.41, 7.897, 10.233], [4.457, 6.346, 7.521], [8.646, 0.603, 12.177], [2.663, 7.285, 11.083], [7.862, 9.688, 6.622], [9.864, 2.401, 6.365], [10.227, 4.254, 10.369], [4.021, 10.445, 8.561], [7.293, 3.114, 5.954], [2.915, 6.08, 5.428], [0.374, 2.834, 9.927], [3.371, 5.82, 8.584], [4.822, 3.277, 6.872], [7.117, 3.914, 8.982], [-0.019, 9.912, 10.573], [1.555, 5.878, 6.318], [6.974, 4.849, 13.31], [3.652, 4.265, 9.001], [3.831, 10.454, 5.441], [1.917, 5.953, 7.899], [3.85, 1.557, 8.651], [6.113, 4.17, 6.4], [1.238, 2.683, 12.82], [6.332, 8.25, 10.27], [0.998, 3.408, 15.926], [2.433, 5.174, 17.25], [1.891, 1.73, 6.294], [5.171, 9.845, 7.58], [1.386, 2.455, 11.182], [8.015, 0.734, 7.11], [0.844, 2.901, 6.798], [1.043, 4.952, 16.402], [9.223, 9.119, 5.944], [2.683, 10.059, 7.726], [0.941, 3.118, 8.412], [0.088, 8.594, 9.647], [7.7, 8.684, 9.457], [2.395, 0.167, 6.239], [2.051, 6.324, 12.173], [8.167, 4.024, 12.287], [8.362, 2.306, 6.931], [0.085, 1.861, 13.643], [4.749, 7.971, 5.522], [0.517, 7.113, 6.06], [4.431, 6.442, 5.907], [9.099, 7.862, 9.811], [0.293, 8.938, 8.059], [9.714, 1.736, 10.004], [5.069, 9.499, 5.981], [10.126, -0.416, 19.739], [1.159, 1.568, 19.286], [8.843, 0.006, 18.207], [3.579, 8.436, 21.636], [4.696, 6.688, 21.924], [6.061, -0.315, 23.397], [6.523, 9.474, 14.741], [3.577, 4.941, 21.636], [4.694, -0.313, 21.922], [4.821, 8.437, 17.836], [9.509, -0.439, 16.216], [7.36, 8.43, 23.025], [3.579, 1.439, 21.634], [10.139, 6.598, 19.808], [8.829, 4.934, 21.636], [6.105, 1.431, 21.438], [8.504, -0.319, 23.447], [7.36, 6.382, 13.296], [8.881, 6.439, 18.022], [2.111, 8.435, 23.029], [1.016, 4.822, 19.414], [3.255, 3.188, 23.448], [10.364, 1.366, 17.804], [7.584, 8.906, 17.608], [8.504, 3.179, 23.446], [4.694, 3.189, 21.922], [8.508, 6.682, 23.453], [7.356, 1.43, 23.023], [3.638, 6.77, 18.128], [1.563, 0.023, 15.151], [8.805, 2.018, 15.561], [2.108, 1.437, 23.024], [0.2, 1.532, 15.761], [0.812, 3.187, 23.398], [8.83, 8.43, 21.636], [0.96, 8.37, 19.295], [4.876, 5.198, 17.848], [9.948, 6.682, 21.928], [9.944, 3.182, 21.923], [0.859, 8.426, 21.445], [7.359, 4.931, 23.025], [10.22, 8.077, 17.73], [6.299, 8.534, 19.266], [3.26, 6.689, 23.455], [6.159, 1.284, 19.347], [7.396, 6.831, 19.338], [7.682, 4.651, 18.07], [5.318, 3.197, 19.609], [6.107, 8.428, 21.441], [6.067, 6.682, 23.398], [3.544, -0.335, 18.117], [7.646, 1.654, 18.089], [6.062, 3.185, 23.396], [2.108, 4.937, 23.028], [2.453, 1.344, 17.639], [0.855, 1.431, 21.44], [8.277, 6.737, 16.148], [8.074, 8.7, 15.615], [6.106, 4.932, 21.44], [4.195, 0.288, 14.303], [0.856, 4.931, 21.442], [10.334, 3.208, 19.857], [2.138, -0.367, 19.525], [3.254, -0.312, 23.447], [8.828, 1.43, 21.632], [2.322, 3.307, 19.322], [0.817, 6.682, 23.404], [0.813, -0.313, 23.398], [4.844, -0.371, 19.803], [6.186, 5.114, 19.311], [4.94, 1.135, 17.812], [9.944, -0.319, 21.923], [7.273, 3.194, 16.496], [2.181, 6.662, 19.474], [0.864, 4.22, 13.066], [0.718, 6.193, 15.426], [-0.077, 5.07, 17.652], [9.614, 8.188, 14.44], [0.84, 5.476, 12.208], [9.317, 6.142, 14.164], [0.727, 8.584, 15.805], [6.368, 1.452, 13.772], [4.654, 2.705, 14.034], [2.7, 0.616, 14.28], [7.707, 4.224, 14.662], [7.404, -0.309, 19.703], [5.705, 9.889, 12.254], [4.894, 6.768, 19.81], [3.851, 3.115, 17.693], [9.807, 6.016, 12.004], [8.419, 2.158, 13.454]]}, "run_times": ["melt and quench of 2 cells with the learned potential PET-MAD, 64 runs (163 atoms): 3,358 to 9,322 s each on 4 vCPUs (AMD EPYC).", "r²SCAN relaxation in VASP, 128 runs (163 atoms): 1,114 to 22,033 s each on 16 vCPUs (AMD EPYC, Intel Xeon).", "HSE06 single point in VASP, 4 runs (163 atoms): 1,211 to 2,397 s each on 16 vCPUs (AMD EPYC, Intel Xeon)."]}